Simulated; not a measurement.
{"formula": "KAl2(PO4)2F·4H2O", "space_group": "Pba2", "property": "Seebeck coefficient against doping and temperature", "of": {"carriers": "holes"}, "method": {"name": "Boltzmann equation at a constant relaxation time, on HSE06's bands with spin–orbit coupling, as our own script fitted them to its levels and r²SCAN's", "program": "The DFT code and BoltzTraP2 26.3.1", "known_error": "In our only tests with gaps over 1 eV in r²SCAN, on three oxides and TiCoSb, whose gaps reach 2.2 eV, it fell short of all 14 measured coefficients, typically by a third. Our checks add no k-points between the lines that a note describes, so a value can occasionally be off by several times what they show, above all where many bands cross near an edge, as in a supercell."}, "notes": ["Each mass is that of one parabolic band with as many holes and the same conductivity or Seebeck coefficient.", "The values without an axis are for grains of all orientations side by side.", "While one sign of carrier conducts, the coefficient depends on how the relaxation time changes with energy, and not on its length. The second set of values has scattering in proportion to the density of states, which in doped crystals missed measurements by more, nearly always falling short, and sometimes had the wrong sign.", "Doping only moves the Fermi level in the static crystal's bands, which is crude at 10²¹ per cm³. Phonon drag and polarons are left out, and whether the crystal can be so doped or so heated isn't calculated.", "The remaining notes are on the crystal's structure and ground state.", "The gap in r²SCAN+rVV10 is typically 20 to 30% too narrow, by our tests."], "caution": "Some of these results are doubtful; see the notes after them.", "values": {"net_doping_per_cm3": [1e+18, 1e+19, 1e+20, 1e+21], "seebeck_coefficient_microvolt_per_K": {"300 K": [808, 610, 411, 208], "600 K": [835, 636, 438, 236], "900 K": [851, 652, 454, 253]}, "seebeck_coefficient_with_scattering_by_density_of_states_microvolt_per_K": {"300 K": [858, 660, 461, 260], "600 K": [879, 680, 482, 279], "900 K": [878, 679, 480, 277]}, "seebeck_coefficient_by_axis_microvolt_per_K": {"a": {"300 K": [802, 604, 405, 201], "600 K": [825, 626, 428, 225], "900 K": [844, 646, 447, 246]}, "b": {"300 K": [811, 612, 414, 210], "600 K": [833, 635, 436, 234], "900 K": [847, 648, 449, 248]}, "c": {"300 K": [821, 622, 424, 227], "600 K": [869, 671, 472, 272], "900 K": [880, 681, 483, 281]}}, "conductivity_over_relaxation_time_1e18_per_ohm_m_s": {"300 K": [0.0013, 0.013, 0.13, 1.3], "600 K": [0.0011, 0.011, 0.11, 1.1], "900 K": [0.00099, 0.0098, 0.098, 0.96]}, "conductivity_over_relaxation_time_by_axis_1e18_per_ohm_m_s": {"a": {"300 K": [0.0017, 0.017, 0.17, 1.6], "600 K": [0.0013, 0.013, 0.13, 1.2], "900 K": [0.0011, 0.011, 0.11, 1.1]}, "b": {"300 K": [0.0019, 0.019, 0.19, 1.8], "600 K": [0.0016, 0.016, 0.16, 1.5], "900 K": [0.0014, 0.014, 0.14, 1.3]}, "c": {"300 K": [0.00044, 0.0044, 0.044, 0.42], "600 K": [0.00045, 0.0045, 0.045, 0.46], "900 K": [0.00047, 0.0047, 0.047, 0.47]}}, "fermi_level_below_the_valence_band_top_eV": {"300 K": [-0.2, -0.14, -0.08, -0.02], "600 K": [-0.43, -0.31, -0.19, -0.06], "900 K": [-0.66, -0.49, -0.31, -0.12]}, "conductivity_mass_in_electron_masses": {"300 K": [21, 21, 21, 22], "600 K": [25, 25, 25, 26], "900 K": [29, 29, 29, 29]}, "seebeck_mass_in_electron_masses": {"300 K": [11, 11, 11, 10], "600 K": [7.0, 7.0, 7.0, 6.5], "900 K": [5.3, 5.3, 5.3, 5.0]}, "highest_power_factor_over_relaxation_time_1e10_W_per_m_K2_s": {"300 K": 5.6, "600 K": 6.0, "900 K": 6.1}, "doping_at_that_power_factor_per_cm3": {"300 K": 1e+21, "600 K": 1e+21, "900 K": 1e+21}, "seebeck_coefficient_at_that_power_factor_microvolt_per_K": {"300 K": 208, "600 K": 236, "900 K": 253}, "gap_of_these_bands_eV": 7.05}, "structure": {"cell": {"a": 9.249, "b": 9.712, "c": 5.474}, "sites": [["K", "2a", 0, 0, 0.0011], ["Al", "4c", 0.1431, 0.3906, 0.0464], ["H", "4c", 0.0178, 0.729, 0.3637], ["H", "4c", 0.1468, 0.227, 0.4006], ["H", "4c", 0.2156, 0.8845, 0.4404], ["H", "4c", 0.2252, 0.5392, 0.4109], ["P", "4c", 0.1452, 0.6764, 0.7939], ["O", "4c", 0.0204, 0.324, 0.8133], ["O", "4c", 0.0725, 0.248, 0.2761], ["O", "4c", 0.1846, 0.7091, 0.5266], ["O", "4c", 0.2105, 0.536, 0.8614], ["O", "4c", 0.2021, 0.7864, 0.9693], ["O", "4c", 0.2369, 0.9585, 0.3227], ["F", "2b", 0, 0.5, 0.1803]], "relaxed_in": "r²SCAN+rVV10", "starting_structure": "a measured one from the Crystallography Open Database"}, "ground_state": {"method": "r²SCAN+rVV10", "program": "dft", "energy_above_hull_meV_per_atom": 0, "magnetic_order": "none"}, "notes_on_the_results": {"notes": ["The holes are so heavy that they may hop rather than move in bands, which the calculation assumes.", "The bands are r²SCAN's, corrected by a fit to HSE06's own levels at 36 k-points. Near the edges the fit misses a point that is left out of it by about 1 meV, on average.", "The bands have a gap of 7.05 eV, against a gap of 5.88 eV in r²SCAN with spin–orbit coupling.", "Within 0.3 eV of their top, the valence bands have maxima at Γ (one valley), at the zone-boundary point k = (0.5, 0.5, 0) (one valley, 0.02 eV lower), at Γ (one valley, 0.07 eV lower) and at the zone-boundary point k = (0.5, 0, 0) (one valley, 0.19 eV lower). Here k is in the reciprocal axes of the conventional cell. Valleys with a barrier of under 15 meV between them count as one. Where two bands cross, the interpolation can make the crossing look like a valley.", "The sums count the calculated bands' states within 1.2 eV of the band edges, with BoltzTraP2's limit on the Fermi function's argument (fd._FD_XMAX) set to 60. For the second set, our script finds the mean squared velocity at each energy in bins of 0.005 meV, on up to eight randomly shifted k-meshes.", "BoltzTraP2 interpolated the bands from 269 k-points that symmetry leaves distinct, and misses further points near the edges by about 1 meV. The crystal's lattice planes lie up to 9.7 Å apart, so each k-point near a band edge was put on a line of 12 across the zone, at right angles to those planes. As a check, the sums were repeated with lines of half as many, and with a Fourier series that is smoother from one line to the next, each time with other random shifts. That changes the given tables of Seebeck coefficients and conductivities by 4% or less, with a coefficient's size taken as at least 86 μV/K and at most 500.", "The highest power factor is sought among the dopings of 10¹⁷ to 10²¹ per cm³ that give the coefficient the carriers' own sign, and leave the Fermi level within 0.5 eV of the gap. At 300, 600 and 900 K it is still rising at one of those limits."]}, "run_times": {"this_property": ["r²SCAN single point (52 atoms, 24 k-points): 34 s on 4 vCPUs (AMD EPYC).", "r²SCAN single point (52 atoms, 90 k-points): 51 s on 16 vCPUs (Intel Xeon).", "r²SCAN single point with band energies, 2 runs (52 atoms, 24 k-points): 20 s (bands at 12 k-points) and 35 s (bands at 59 k-points) on 16 vCPUs (AMD EPYC).", "r²SCAN+SOC single point with band energies, 5 runs (52 atoms, 24 k-points): from 60 s (bands at 6 k-points) to 2.3 min (bands at 36 k-points) on 16 vCPUs (Intel Xeon), summing to 7.5 min.", "Gaussian-process model of a hybrid's correction to the bands, 3 runs: 1 s each on 4 vCPUs (Intel Xeon), summing to 3 s.", "HSE06+SOC single point with band energies, 5 runs (52 atoms, 12 k-points, bands at 6 k-points, light settings): 3.6 to 6.5 min each on 32 vCPUs (Intel Xeon), summing to 24 min.", "r²SCAN+SOC single point with band energies, 3 runs (52 atoms, 24 k-points): from 2.6 min to 5.9 min (both of those: bands at 64 k-points) on 16 vCPUs (Intel Xeon), summing to 12 min.", "BoltzTraP2, band interpolation and Boltzmann transport, 3 runs (52 atoms, 28 bands): from 27 s (269 irreducible k-points) to 31 s (166 irreducible k-points) on 4 vCPUs (AMD EPYC), summing to 88 s.", "BoltzTraP2, band interpolation and search for valleys (52 atoms, 28 bands, 82 irreducible k-points): 3 s on 4 vCPUs (AMD EPYC).", "Together these used 19 vCPU-hours."]}}